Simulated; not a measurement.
{"material": "amorphous Ge₁₄Te₇₈Se₈", "nominal_atomic_percent": {"Ge": 14.0, "Se": 8.0, "Te": 78.0}, "how_its_cells_were_made": "A learned potential (a NEP) cooled 6 melts of about 100 atoms (starting temperature 1200 K) at 0.7 K/ps, under 0.3 GPa, and another, PET-MAD, annealed them. VASP, in r²SCAN+rVV10 without spin, then relaxed each glass's atoms and volume at 0 K. The melts were cooled under a load, which was chosen to bring six trial glasses near their measured densities. So fast a quench leaves more disorder than a real glass has, and the composition may really crystallise or unmix.", "cell": "Number 4 of 6. One cell's values scatter about the glass's.", "atoms_in_the_cell": {"Ge": 14, "Se": 8, "Te": 78}, "structure": {"method": "A learned potential's quench, last relaxed in r²SCAN+rVV10 by our DFT code.", "cubic_cell_side_angstrom": 15.272, "positions_angstrom": {"Ge": [[10.41, 3.32, 11.35], [15.24, 4.85, 0.32], [11.82, 13.0, 14.62], [10.66, 4.12, 8.89], [8.79, 0.96, 8.91], [5.14, 0.37, 13.37], [8.81, 1.31, 2.7], [0.55, 1.5, 4.8], [5.05, 2.04, 1.72], [1.59, 6.2, 12.43], [3.44, 8.72, 6.03], [2.43, 2.45, 11.88], [14.53, 4.92, 4.24], [3.08, 15.1, 14.57]], "Se": [[4.35, 4.1, 2.56], [1.49, 1.49, 13.86], [6.58, 1.34, 3.45], [12.36, 5.09, 7.59], [10.97, 1.73, 8.43], [14.49, 2.24, 6.67], [15.21, 4.62, 13.13], [10.38, 13.04, 12.71]], "Te": [[5.97, 9.7, 12.67], [1.06, 4.72, 8.67], [10.63, 7.07, 10.28], [8.96, 11.94, 4.52], [13.98, 10.12, 5.51], [9.87, 10.53, 12.71], [12.56, 9.95, 12.2], [13.37, 14.09, 7.57], [12.03, 1.33, 12.11], [0.01, 13.67, 11.46], [13.42, 10.91, 14.85], [12.87, 13.35, 10.21], [0.89, 7.5, 10.29], [3.7, 4.71, 12.21], [6.42, 12.73, 4.06], [12.12, 11.85, 6.49], [2.56, 5.7, 0.57], [10.52, 12.63, 1.57], [2.42, 12.59, 14.21], [1.29, 7.28, 6.25], [6.6, 13.52, 13.15], [2.53, 14.21, 8.4], [3.1, 1.49, 5.41], [3.26, 0.14, 1.86], [1.75, 6.47, 3.29], [11.76, 6.01, 14.17], [13.43, 15.01, 14.57], [14.27, 8.49, 7.79], [0.53, 2.38, 10.08], [7.8, 10.84, 0.75], [11.68, 9.98, 1.68], [1.07, 9.1, 2.44], [10.06, 0.1, 4.62], [0.18, 14.15, 4.87], [4.29, 12.42, 11.82], [14.13, 7.35, 0.73], [3.29, 10.24, 3.84], [2.5, 12.37, 6.37], [7.64, 7.32, 13.06], [9.55, 4.23, 13.72], [5.25, 9.82, 0.09], [10.0, 8.68, 6.38], [5.39, 7.15, 9.01], [9.05, 9.23, 3.76], [6.08, 2.46, 14.62], [5.28, 14.72, 7.16], [8.14, 5.21, 3.65], [8.34, 4.66, 7.75], [12.79, 5.86, 11.62], [5.18, 8.11, 2.82], [9.12, 13.67, 8.63], [6.46, 13.27, 9.27], [0.54, 9.78, 11.98], [9.06, 15.25, 0.4], [6.82, 4.9, 10.04], [8.05, 10.37, 7.44], [12.64, 6.27, 2.81], [11.8, 9.37, 9.27], [12.37, 1.11, 3.32], [3.76, 4.25, 8.39], [6.65, 5.97, 1.44], [4.03, 4.12, 5.57], [1.96, 8.01, 14.26], [7.4, 8.97, 9.75], [1.35, 12.34, 1.64], [8.08, 2.05, 11.19], [5.55, 7.24, 5.61], [14.42, 13.95, 2.3], [6.58, 13.37, 1.27], [1.58, 11.74, 10.19], [4.39, 1.03, 10.96], [3.99, 10.44, 7.89], [10.12, 3.64, 2.56], [6.91, 1.82, 7.25], [11.32, 1.96, 14.74], [15.16, 2.8, 2.56], [12.42, 3.26, 5.51], [8.7, 7.7, 0.29]]}}, "density": {"method": "The volume that VASP's r²SCAN+rVV10 gave after the learned potential's quench.", "known_error": "It was about 4% under the measured density in 32 chalcogenide glasses and films.", "g_per_cm3": 5.41}, "thermal_conductivity": {"method": "Calculated by the harmonic theory of Allen and Feldman, in r²SCAN+rVV10 without spin, by our plane-wave PAW DFT code. That relaxed the cell's atoms again at its volume, to 0.003 eV/Å, and found its force constants by perturbation theory, at 300 eV and Γ. They were interpolated to 4×4×4 wavevectors. The long-ranged forces of the Born charges are left out in this cell, where the filled and empty levels at that k-point, which may be a defect's, lie within 0.5 eV, and the levels there are smeared by 0.05 eV. A mode's diffusivity sums its couplings to the others by the heat flux, and we gave that sum's delta function a Gaussian's standard deviation of 0.27 meV, which is four spacings of the lower half of the modes. The modes have Bose–Einstein statistics, and the structure is frozen at every temperature. Anharmonicity, the long free paths of sound waves, any electrons' heat and a film's interfaces are left out.", "known_error": "It usually reads low, and it failed its check on changes. For about 35 chalcogenide glasses and films at room temperature, it gave a median of about 0.75 of the measured value, and 0.6 to 1.15 for eight in ten. Most bulk selenides read about 0.7, as did Ge₂Sb₂Te₅, the best-measured film, while one laboratory's films and two Te-rich glasses mostly read high. It followed the changes among bulk Ge–Ga–Se glasses, but among like tellurides it did worse than assuming none. Other temperatures are unchecked, and many such glasses soften or crystallise below 600 K.", "cautions": ["Some of these results are doubtful; see the notes after them."], "at_300_k_w_per_m_k": 0.129, "along_x_y_and_z_at_300_k_w_per_m_k": [0.11, 0.131, 0.148], "by_temperature_w_per_m_k": {"100 K": 0.123, "150 K": 0.127, "200 K": 0.128, "250 K": 0.129, "300 K": 0.129, "400 K": 0.13, "500 K": 0.13, "600 K": 0.13}, "notes_on_the_results": {"cautions": ["In this cell, some interpolated modes away from Γ are imaginary, and are left out."]}}, "run_times": ["r²SCAN+rVV10 relaxation, perturbation theory and Allen–Feldman sums in our DFT code (100 atoms): 2,724 s on 16 vCPUs (AMD EPYC)."]}